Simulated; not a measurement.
{"formula": "TlPdUSe3", "space_group": "Cmcm", "property": "effective masses", "method": {"name": "r²SCAN+rVV10 without spin–orbit coupling or phonons, as the bare bands' conductivity masses, averaged over each edge's carriers at 300 K", "program": "The DFT code and BoltzTraP2 26.3.1"}, "notes": ["A carrier's mass is the harmonic mean over directions.", "The distance to the next band is the least at one k-point, among the states within 0.1 eV of the edge.", "The masses are averaged over magnetic domains.", "The moments are held in their order, which a real crystal may have lost at 300 K. Another order, even of nearly the same energy, can halve or double a heavy mass.", "In reality an actinide's 5f bands are much changed by spin–orbit coupling and by correlation, which are left out, so the figures for any edge that is made of them are only a rough guide.", "The remaining notes are on the crystal's structure and ground state.", "A partly filled 5f shell has several states in r²SCAN, and a calculation can end in one that is up to 0.1 eV per atom above the lowest, with another gap and another ranking of the magnetic orders.", "The ground state's moments on uranium are the spins alone, without the orbital moments that spin–orbit coupling brings. The real moments on uranium, and their order, may be quite different, or they may vanish.", "r²SCAN puts the filled 5f levels of uranium too high and the empty ones too low, so the real gap may be much wider than r²SCAN's.", "r²SCAN+rVV10 can choose the wrong magnetic order, or give one to a crystal that really has none."], "caution": "Some of these results are doubtful; see the notes after them.", "values": {"electron_mass_mₑ": 3.3, "electron_masses_by_direction_mₑ": {"along a": 1.4, "along b": 7.2, "along c": 15}, "electron_density_of_states_mass_mₑ": 7.6, "effective_density_of_conduction_states_at_300_K_per_cm3": 5.3e+20, "distance_to_the_next_conduction_band_of_its_spin_eV": 0.0, "hole_mass_mₑ": 2.3, "hole_masses_by_direction_mₑ": {"along a": 1.6, "along b": 2.6, "along c": 3.9}, "hole_density_of_states_mass_mₑ": 5.2, "effective_density_of_valence_states_at_300_K_per_cm3": 3e+20, "distance_to_the_next_valence_band_of_its_spin_eV": 0.0}, "structure": {"cell": {"a": 4.078, "b": 13.864, "c": 10.663}, "sites": [["Tl", "4c", 0, 0.2451, 0.25], ["Pd", "4c", 0, 0.5584, 0.25], ["U", "4a", 0, 0, 0], ["Se", "4c", 0, 0.9425, 0.25], ["Se", "8f", 0, 0.3638, 0.5364]], "relaxed_in": "r²SCAN+rVV10", "starting_structure": "a calculated one from the Open Quantum Materials Database"}, "ground_state": {"method": "r²SCAN+rVV10", "program": "dft", "energy_above_hull_meV_per_atom": 0, "magnetic_order": "antiferromagnetic"}, "notes_on_the_results": {"notes": ["The gap of these bands, 0.32 eV, is well under HSE06's, 0.57, so their edges may be other states than the real ones, or have other shapes.", "The magnetic cell is twice as large as the crystal's primitive cell. That folds the bands, so the next band can be the same one, brought from another wavevector.", "The remaining notes are on the crystal's structure and ground state.", "The ground state's band edges weren't searched for again with spin–orbit coupling, so its gap with that may be too wide."], "on_the_method": {"known_error": "We have no test on magnets or on bands as narrow as its electrons', whose masses depend strongly on the functional, and whose real carriers often hop as small polarons."}}, "run_times": {"this_property": ["r²SCAN+rVV10 single point with band energies, 7 runs (24 atoms, 72 k-points, spin-polarised): from 37 s (bands at 2 k-points) to 11 min (bands at 320 k-points) on 16 vCPUs, summing to 29 min.", "BoltzTraP2, band interpolation and Boltzmann transport (24 atoms, 24 bands, 741 irreducible k-points): 20 s on 4 vCPUs (Intel Xeon).", "Together these used 7.7 vCPU-hours."]}}